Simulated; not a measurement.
{"formula": "MgZn7O8", "space_group": "P3m1", "property": "point defect", "of": {"defect": "interstitial O"}, "method": {"name": "r²SCAN supercell at one k-point, searched from several starting structures in PBEsol, corrected for its size, and set against HSE06's band edges", "program": "VASP 6.6.1, with our DFT code for the band edges and the permittivity, and pydefect 0.10.1 for the correction", "known_error": "This sort of defect wasn't checked systematically, but donors' levels deeper than 0.1 eV were 0.4 eV from measured ones on average, and anion vacancies' 0.6 eV; formation energies were 0.5 eV off for Schottky and Frenkel pairs, nearly all in halides, and a like calculation of neutral oxygen vacancies was 0.8 eV off."}, "notes": ["Charges from +2 to −2 were calculated, in a supercell of 96 atoms whose images lie 10.4 Å apart. There, at one mean-value k-point, away from Γ, VASP relaxed 20 defect structures with PBEsol, and then, with r²SCAN, the best at each charge that the defect held. A relaxation stops, often at its first step in the second functional, once it is predicted to gain under 4 meV more in the first or 8 meV in the second, and that gain is counted. One that runs out of steps may have up to 50 meV left. The size correction (after Kumagai and Oba) uses a static permittivity of 8.2 to 9.1 by axis.", "O₂ is taken as no richer than at 1000 K and 1 bar, and all else is at 0 K.", "The remaining notes are on the crystal's structure and ground state.", "The gap of an oxide of Zn, Cd, In or tetravalent Sn in r²SCAN is often half the real one."], "caution": "Some of these results are doubtful; see the notes after them.", "structure": {"cell": {"a": 6.478, "c": 5.199}, "sites": [["Mg", "1a", 0, 0, 0], ["Zn", "1b", "1/3", "2/3", 0.4987], ["Zn", "3d", 0.5007, 0.4993, 0.998], ["Zn", "3d", 0.8332, 0.1668, 0.5005], ["O", "1a", 0, 0, 0.3792], ["O", "1b", "1/3", "2/3", 0.8799], ["O", "3d", 0.5001, 0.4999, 0.3796], ["O", "3d", 0.8342, 0.1658, 0.8809]], "relaxed_in": "r²SCAN", "starting_structure": "a calculated one from the Materials Project"}, "values": {"host_band_gap_eV": 2.82, "stable_charges": [1, 0, -2], "further_charges_may_be_stable": true, "transition_levels": [{"charges": "+1/0", "above_valence_band_eV": 0.79, "below_conduction_band_eV": 2.02}, {"charges": "0/-2", "above_valence_band_eV": 2.51, "below_conduction_band_eV": 0.3}], "formation_energy_with_fermi_level_at_valence_band_top_eV": {"+1": 2.12, "0": 2.91, "-1": 5.5, "-2": 7.94}, "formation_energy_with_fermi_level_in_mid_gap_eV": 2.91, "growth_for_these_energies": {"favours_the_defect": "most", "chemical_potentials_from_elements_at_0_K_eV": {"O": -1.1}, "in_equilibrium_with": ["the phases into which the crystal would decompose, in its place", "O₂ gas at 1000 K and 1 bar"]}, "opposite_growth": {"chemical_potentials_from_elements_at_0_K_eV": {"O": -3.27}, "in_equilibrium_with": ["the phases into which the crystal would decompose, in its place", "elemental Zn", "solid MgO from the Materials Project"], "adds_to_formation_energy_eV": 2.17}, "unpaired_electrons": {"+1": 1, "0": 0, "-2": 0}, "capture_of_a_carrier": {"charge_before": 1, "captures": "electron", "zero_phonon_line_eV": 2.02, "relaxation_energy_eV": 0.33, "mean_phonon_energy_meV": 76, "huang_rhys_factor": 4.3, "classical_barrier_to_nonradiative_capture_eV": 2.19, "emission_peak_if_radiative_eV": 1.7, "emission_width_at_300_K_eV": 0.39}}, "ground_state": {"method": "r²SCAN", "program": "our DFT code", "energy_above_hull_meV_per_atom": 12, "magnetic_order": "none"}, "notes_on_the_results": {"notes": ["Aligned by the mean electrostatic potential, HSE06's valence-band top lies 0.92 eV below r²SCAN's, and its conduction-band bottom 0.36 eV above r²SCAN's, whose gap is 1.54 eV with the supercell's settings. Unless it is said below, a deep level stays put while those edges move, so its depth changes by that edge's shift.", "The level (0/−2) takes more than one electron at once, but there the charge −1 lies 0.08 eV higher, so near that a negative U isn't shown.", "At a charge of −2, it has 1 Mg at 1.99 Å and 5 Zn at 2.00 to 2.24 Å. At a charge of 0, it has 1 O at 1.49 Å, and one O atom has moved 0.8 Å away from it. At a charge of +1, with one unpaired electron and 41% of the atoms' spin on two O, it has 1 O at 1.43 Å, and one O atom has moved 0.8 Å away from it.", "These energies put the crystal 12 meV per atom above its competing phases of other formulas, which is within the functional's error, so it is taken as level with them, which narrows the chemical potentials' range or fixes them. From its element at 0 K, whatever else that would form, it costs 1.10 eV less.", "At a charge of +1 the defect can capture an electron from the conduction-band bottom, which frees 2.02 eV. The atoms then move, by 1.0 amu^½ Å in mass-weighted distance, and give 0.33 eV to phonons, so the emission peaks at 1.70 eV. Of that relaxation, 0.20 eV is the correction for the cell's size, mostly for the ions' polarisation beyond it. The motion and its forces are only those within the cell. By the forces that set off that motion, the phonons' mean energy is 76 meV, and so the Huang–Rhys factor is 4.3. That makes the band 0.37 eV wide at half its height in the cold, and 0.39 eV at 300 K. The two states' parabolas cross 2.2 eV up, which is the classical barrier to capture without light. Any error in HSE06's gap passes into these energies. Stiff modes rule the phonons' mean energy, so the Huang–Rhys factor is a lower bound. In our tests in GaN, this method's emission peaks were 0.15 to 0.9 eV too low.", "With the Fermi level at the valence-band top, the formation energy is 5.02 eV at a charge of +2. By these runs that charge is never stable, and in a larger cell the defect may not keep it.", "The level (+1/0) lies inside r²SCAN's own valence band, and would leave the gap if it moved with that edge to HSE06's. The level (0/−2) lies inside r²SCAN's own conduction band, and would leave the gap if it moved with that edge to HSE06's. Each charge's spin was chosen in PBEsol, at a k-point that splits degenerate levels, so a higher one may be the true one. Only its likeliest places were calculated, so a lower one may have been missed. Only the nearest neighbours are listed, so longer bonds may be left out. HSE06 often makes so wide a gap too narrow, by a few tenths of an eV or, in the widest, by over 2 eV, so levels may lie further from one edge or both than is given, and one just inside the true gap may be missed. The edges' error also passes into the formation energies of charged states, and of those with a shallow or localised carrier."]}, "run_times": {"this_property": ["Our DFT code, r²SCAN single point (16 atoms, 60 k-points): 10 s on 4 vCPUs (Intel Xeon 6975P-C).", "Our DFT code, HSE06 single point (16 atoms, 60 k-points): 25 s on 16 vCPUs (AMD EPYC).", "Our DFT code, r²SCAN single point with band energies (16 atoms, 150 k-points, bands at 4 k-points): 10 s on 4 vCPUs (AMD EPYC).", "Our DFT code, r²SCAN DFPT Γ-point phonons, permittivity and Born charges with their ground state (16 atoms, 150 k-points, further k-points of its own for the field's response): 1.8 min on 16 vCPUs (Intel Xeon).", "pydefect, finite-size charge corrections, 26 runs: 2 to 5 s each on 4 vCPUs, summing to 78 s.", "Its runs, timed or not, include those on the perfect crystal, and any on an element, but not those behind its hull of competing phases."]}}